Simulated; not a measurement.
{"formula": "Te2O3F2", "space_group": "P-1", "property": "point defect", "of": {"defect": "C on O's site", "site": ["O", "2i", 0.0104, 0.8726, 0.7044]}, "method": {"name": "DD-RSH-CAM supercell at one k-point, with the atoms held where r²SCAN+rVV10 left them after a search in PBEsol, and corrected for its size", "program": "VASP 6.6.1, with our DFT code for the band gap and the permittivities, and pydefect 0.10.1 for the correction", "known_error": "Four deep acceptors' levels were 0.4 to 1.2 eV deeper than measured."}, "notes": ["Charges from +4 to −2 were calculated, in a supercell of 70 atoms whose images lie 9.9 Å apart. There, at one mean-value k-point, away from Γ, VASP relaxed 28 defect structures with PBEsol, and then, with r²SCAN+rVV10, the best at each charge that the defect held. A relaxation stops, often at its first step in the second functional, once it is predicted to gain under 4 meV more in the first or 8 meV in the second, and that gain is counted. One that runs out of steps may have up to 50 meV left. The size correction (after Kumagai and Oba) uses a static permittivity of 8 to 21 by axis. Of three sites it is on the one that is lowest at a charge of −2, by 0.05 and 0.42 eV in PBEsol. Its other charges were started only there, and on another site its levels may differ.", "VASP then ran DD-RSH-CAM on seven of the defect's structures and on the perfect cell, with the atoms held. Those are the states that were stable in r²SCAN or might become so, and the hybrid hasn't tested any other charge. The valence-band top is the perfect cell's highest level, moved by r²SCAN's step from its k-point to the true top, and the gap of 5.8 eV is DD-RSH-CAM's by our DFT code. These values leave out spin–orbit coupling, which narrows the ground state's gap by 0.06 eV. DD-RSH-CAM's share of exact exchange falls from 100% at short range to 25% at long range, which is the inverse of the crystal's electronic permittivity, and is half way between at 0.4 Å.", "The remaining notes are on the crystal's structure and ground state.", "The gap in r²SCAN+rVV10 is typically 20 to 30% too narrow, by our tests."], "caution": "Some of these results are doubtful; see the notes after them.", "values": {"host_band_gap_eV": 5.84, "stable_charges": [4, 3, 2, 1, -2], "further_charges_may_be_stable": true, "transition_levels": [{"charges": "+4/+3", "above_valence_band_eV": 2.28, "below_conduction_band_eV": 3.56}, {"charges": "+3/+2", "above_valence_band_eV": 2.36, "below_conduction_band_eV": 3.48}, {"charges": "+2/+1", "above_valence_band_eV": 3.4, "below_conduction_band_eV": 2.43}, {"charges": "+1/-2", "above_valence_band_eV": 3.63, "below_conduction_band_eV": 2.2}]}, "structure": {"cell": {"a": 5.073, "b": 6.225, "c": 6.821, "alpha": 98.32, "beta": 110.6, "gamma": 92.58}, "sites": [["Te", "2i", 0.1189, 0.4026, 0.2151], ["Te", "2i", 0.364, 0.0279, 0.7552], ["O", "2i", 0.0104, 0.8726, 0.7044], ["O", "2i", 0.14, 0.6838, 0.0665], ["O", "2i", 0.3874, 0.1504, 0.0699], ["F", "2i", 0.1762, 0.4606, 0.708], ["F", "2i", 0.3897, 0.8019, 0.5224]], "relaxed_in": "r²SCAN+rVV10", "starting_structure": "a calculated one from the Materials Project"}, "ground_state": {"method": "r²SCAN+rVV10", "program": "our DFT code", "energy_above_hull_meV_per_atom": 0, "magnetic_order": "none"}, "notes_on_the_results": {"notes": ["As the Fermi level rises through the gap, the defect's charge goes from +4 to +3, then +2, then +1, then −2. (+4/+3) lies 2.28 eV above the valence-band top and 3.56 eV below the conduction-band bottom. (+3/+2) lies 2.36 eV above the valence-band top and 3.48 eV below the conduction-band bottom. (+2/+1) lies 3.40 eV above the valence-band top and 2.43 eV below the conduction-band bottom. (+1/−2) lies 3.63 eV above the valence-band top and 2.20 eV below the conduction-band bottom. It takes more than one electron at once (negative U), and there the charge 0 lies 0.19 eV higher and −1 lies 0.60 eV higher.", "Counting from the valence-band top, the study from r²SCAN+rVV10's energies, in HSE06's gap of 4.7 eV, has (+4/+3) at 1.55 eV; (+3/+2) at 1.62 eV; (+2/−2) at 2.62 eV. That puts (+4/+3) 3.11 eV, (+3/+2) 3.04 eV and (+2/−2) 2.04 eV below HSE06's conduction-band bottom.", "At a charge of −2, it has 3 Te at 2.02 to 2.06 Å, where O had 2 Te at 1.89 to 2.02 Å, and lies 0.4 Å off the site, and one Te atom has moved 0.8 Å towards the defect's site. At a charge of +1, with one unpaired electron and 77% of the atoms' spin on one Te, it has 2 O at 1.27 Å and 1 Te at 2.07 Å, where O had 2 Te at 1.89 to 2.02 Å (of which 1 Te is now 3.76 Å away), and lies 2.4 Å off the site, and one F atom has moved 3.1 Å towards the defect's site. At a charge of +2, it has 2 O at 1.26 Å, where O had 2 Te at 1.89 to 2.02 Å (of which 2 Te are now 2.14 to 3.84 Å away), and lies 2.5 Å off the site, and one F atom has moved 2.8 Å towards the defect's site. At a charge of +3, with one unpaired electron and 73% of the atoms' spin on one Te, it has 2 O at 1.24 Å, where O had 2 Te at 1.89 to 2.02 Å (of which 2 Te are now 2.18 to 3.98 Å away), and lies 2.5 Å off the site, and one F atom has moved 2.8 Å towards the defect's site. At a charge of +4, it has 2 O at 1.27 to 1.34 Å, where O had 2 Te at 1.89 to 2.02 Å (of which 2 Te are now 2.74 to 3.04 Å away), and lies 1.7 Å off the site, and one Te atom has moved 1.2 Å away from the defect's site.", "At a charge of +3, DD-RSH-CAM leaves a force of 1.6 eV/Å, net of any in the perfect cell, on an atom, so that state might gain up to some tenths of an eV by relaxing.", "At a charge of +4 at least one starting structure didn't settle, or rearranged the whole cell, and is left out.", "No charge more positive than +4 was calculated, though it may reach one, so a level may be missing. At a charge of +1, +2 and +3 it has moved so far that it is really an interstitial beside a vacancy. Only the nearest neighbours are listed, so longer bonds may be left out.", "The charge +3 is stable by only 0.04 eV, which is within this method's error, so it may not be stable at all. In our tests on nine oxides of Zn, Cd or main-group metals, DD-RSH-CAM's gap was always wider than the measured one, by 0.7 eV on average. So this gap may be too wide, and levels may lie nearer one edge or both than is given."]}, "run_times": {"this_property": ["Our DFT code, r²SCAN DFPT permittivity and Born charges with their ground state (14 atoms, 48 k-points, further k-points of its own for the field's response): 13 s on 16 vCPUs (AMD EPYC).", "Our DFT code, RPA@r²SCAN dielectric matrix at one q-point with its ground state (14 atoms, 4 k-points, 828 empty bands, 150 eV screening cutoff): 24 s on 16 vCPUs (AMD EPYC).", "Our DFT code, DD-RSH-CAM single point (14 atoms, 36 k-points): 62 s on 16 vCPUs (AMD EPYC).", "Our DFT code, DD-RSH-CAM's screened stand-in single point with band energies (14 atoms, 36 k-points, bands at 6 k-points): 98 s on 16 vCPUs (AMD EPYC).", "Our DFT code, r²SCAN single point (14 atoms, 48 k-points): 10 s on 4 vCPUs (AMD EPYC).", "Our DFT code, r²SCAN single point (14 atoms, 210 k-points): 9 s on 16 vCPUs (AMD EPYC).", "Our DFT code, r²SCAN single point with band energies, 2 runs (14 atoms): 8 s (112 k-points, bands at 4 k-points) and 11 s (48 k-points, bands at 179 k-points) on 16 vCPUs (AMD EPYC).", "Our DFT code, r²SCAN single point with band energies, 2 runs (14 atoms, 48 k-points): 11 s (bands at 15 k-points) and 12 s (bands at 38 k-points) on 4 vCPUs (AMD EPYC).", "Our DFT code, HSE06 single point with band energies (14 atoms, 36 k-points, bands at 6 k-points): 83 s on 16 vCPUs (AMD EPYC).", "Our DFT code, r²SCAN DFPT Γ-point phonons, permittivity and Born charges with their ground state (14 atoms, 48 k-points, further k-points of its own for the field's response): 34 s on 16 vCPUs (AMD EPYC).", "pydefect, finite-size charge corrections, 35 runs: 2 to 4 s each on 4 vCPUs, summing to 82 s.", "Its runs, timed or not, include those on the perfect crystal, and the semilocal search for the defect's structures."]}}